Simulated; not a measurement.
{"material": "amorphous BeO on monolayer MoTe₂", "family": "amorphous insulators on monolayer channels", "design": {"channel": "MoTe2", "host": "Be", "guest": null, "share": 0.2, "nitrogen": 0}, "what": "one periodic stack of amorphous BeO and monolayer MoTe₂, with two interfaces", "formula": "Be104Mo12H8O108Te24", "method": "A stack is periodic, with one perfect trigonal prismatic sheet of 12 formula units between the two faces of a film of the insulator. The film was melted and quenched alone by the learned potential PET-MAD, with every mass set to 25 u, and four hydrogens on each face, which extra anions balance (two H₂O in an oxide). Restraints kept it within 21 Å, the anions apart, and each hydrogen on an anion near its face. That potential, with D3's dispersion, laid the sheet on the film and set the stack's height. Then r²SCAN+rVV10 relaxed its atoms for up to about eight steps at Γ, and r²SCAN at one other k-point lined up the sheet and the film's middle by the potentials at their atoms. The insulator's edges are medians over 6 cells of the glass alone, which PET-MAD quenched and r²SCAN relaxed. They are from PBE0 with 1/ε∞ of exact exchange, in one snapshot of PET-MAD's zero-point and 300 K vibrations. The sheet is cut from the 2H crystal, as r²SCAN+rVV10 relaxes that. Its edges are the free sheet's in HSE06, each moved as spin–orbit coupling moves r²SCAN's. The code is our DFT code, but for the crystal, the spin–orbit shifts and the glass's ε∞, which are VASP's.", "check_against_measurements": {"summary": "This method failed its check, against 20 barriers for holes by photoemission on MoS₂ and WS₂ of one or more layers. A change of insulator was 1.31 eV off (root mean square), where 0.5 was allowed and predicting no change gives 1.28. The values were 1.0 eV off, and the worst, one each of TiO₂ and ZnO, 2.5 eV. Three changes of channel on silica were 0.95 eV off, against 0.57. Six conduction edges by internal photoemission were from 0.4 eV too low to 1.4 eV too high. These figures are from before hydrogen was tethered to the anions in the melt. The channel's gap, which the barrier for electrons subtracts, is unchecked, as are the density, the permittivity and the bonds.", "properties": {}}, "caveats": ["The barriers rest on the dipoles of the film's faces, which the potential and the assumed amount of hydrogen set, and the standard errors leave that out. The potential feels no long-range field, and nothing keeps a film unpolarised. So a stack's barriers are for the film's middle, between faces whose own can differ by 2 eV. An insulator that is grown on a sheet may meet it quite differently, and its screening of the sheet's gap isn't included.", "A stack has a gap if r²SCAN gives it over 0.3 eV at its one k-point. The others are averaged in, and the mean is unsound if they are the majority.", "By our own rule, a cell is partly crystallised if its cations' strongest Bragg peak is over half a perfect crystal's. Glassy ones have 0.15 to 0.4 of it, and some lie between.", "The hybrid's gaps of these glasses can miss those of real films by about 2 eV either way. Silica's is 9.9 eV against a measured 8.9 (Afanas'ev and Stesmans, 2000).", "The quick quench leaves defects in some films, such as molecules of water, or silicon with under four anions."], "this_stack": {"electron_barrier_ev": 3.224, "hole_barrier_ev": 3.738, "r2scan_gap_at_one_k_point_ev": 1.502}, "mean_of_all_stacks": {"electron_barrier_ev": 3.506, "hole_barrier_ev": 3.456, "percent_with_a_gap": 100.0}, "partly_crystallised": false, "strongest_bragg_peak_of_the_cations": 0.161, "closest_pair_across_without_hydrogen": {"atoms": "Te–Be", "angstrom": 2.72}, "hydrogens_on_no_anion": 0, "oxygens_with_two_or_more_hydrogens": 0, "quench_ps": 15.6, "structure_from_learned_potential": {"lattice_angstrom": [[12.271, 0.0, 0.0], [-6.135, 10.627, 0.0], [0.0, 0.0, 23.752]], "sites_fractional": [["Mo", 0.1937, 0.6741, 0.0655], ["Te", 0.8578, 0.3385, 0.9886], ["Te", 0.8586, 0.3398, 0.1413], ["Mo", 0.3592, 0.007, 0.0656], ["Te", 0.0275, 0.6733, 0.9911], ["Te", 0.0245, 0.6714, 0.1405], ["Mo", 0.1938, 0.1736, 0.0666], ["Te", 0.8587, 0.8397, 0.9907], ["Te", 0.8583, 0.8386, 0.1422], ["Mo", 0.3591, 0.5048, 0.0647], ["Te", 0.026, 0.1713, 0.9918], ["Te", 0.0257, 0.1742, 0.1415], ["Mo", 0.5254, 0.8399, 0.0654], ["Te", 0.1918, 0.5061, 0.9893], ["Te", 0.1932, 0.5067, 0.1392], ["Mo", 0.5223, 0.3366, 0.0656], ["Te", 0.192, 0.0063, 0.9904], ["Te", 0.1926, 0.0062, 0.1418], ["Mo", 0.692, 0.6734, 0.066], ["Te", 0.3576, 0.3375, 0.9889], ["Te", 0.3595, 0.3404, 0.1422], ["Mo", 0.8582, 0.0057, 0.0669], ["Te", 0.5257, 0.673, 0.9901], ["Te", 0.5242, 0.6721, 0.1409], ["Mo", 0.6916, 0.1735, 0.0656], ["Te", 0.3591, 0.8402, 0.9893], ["Te", 0.3598, 0.8407, 0.1407], ["Mo", 0.8592, 0.5048, 0.0647], ["Te", 0.5251, 0.1723, 0.9894], ["Te", 0.525, 0.1733, 0.1419], ["Mo", 0.0256, 0.8398, 0.0663], ["Te", 0.6897, 0.5041, 0.9904], ["Te", 0.6915, 0.504, 0.1387], ["Mo", 0.0243, 0.3398, 0.065], ["Te", 0.6927, 0.0067, 0.9902], ["Te", 0.6912, 0.0065, 0.1415], ["Be", 0.248, 0.506, 0.3637], ["Be", 0.9421, 0.2304, 0.598], ["O", 0.4374, 0.8199, 0.6482], ["O", 0.3857, 0.4569, 0.532], ["O", 0.5708, 0.567, 0.7205], ["O", 0.2871, 0.1547, 0.6716], ["O", 0.2309, 0.1948, 0.535], ["Be", 0.422, 0.8528, 0.8036], ["O", 0.3201, 0.3179, 0.4354], ["O", 0.9532, 0.4435, 0.7058], ["Be", 0.3757, 0.5647, 0.6303], ["O", 0.4106, 0.8086, 0.4502], ["Be", 0.9149, 0.8896, 0.4729], ["O", 0.6196, 0.8065, 0.7065], ["O", 0.0868, 0.2887, 0.5812], ["Be", 0.778, 0.5365, 0.8347], ["Be", 0.4425, 0.249, 0.6591], ["Be", 0.9415, 0.2781, 0.8171], ["O", 0.2513, 0.8965, 0.4805], ["O", 0.1528, 0.7512, 0.8465], ["O", 0.1176, 0.4126, 0.2658], ["O", 0.8865, 0.3479, 0.5854], ["O", 0.3471, 0.7153, 0.8359], ["O", 0.6729, 0.3873, 0.8409], ["Be", 0.9966, 0.6252, 0.4446], ["Be", 0.6759, 0.4677, 0.2503], ["Be", 0.367, 0.6045, 0.8345], ["Be", 0.0727, 0.1618, 0.8318], ["Be", 0.5822, 0.2873, 0.4737], ["Be", 0.4863, 0.5464, 0.3805], ["Be", 0.1803, 0.3935, 0.6202], ["Be", 0.6211, 0.0679, 0.7755], ["Be", 0.2936, 0.929, 0.351], ["Be", 0.8127, 0.1107, 0.334], ["O", 0.6357, 0.367, 0.4213], ["Be", 0.035, 0.8104, 0.3541], ["O", 0.4433, 0.9547, 0.5576], ["Be", 0.7938, 0.0697, 0.4696], ["O", 0.5654, 0.7456, 0.4491], ["O", 0.9898, 0.7223, 0.4086], ["O", 0.3184, 0.4133, 0.634], ["O", 0.8766, 0.627, 0.8871], ["O", 0.2198, 0.2268, 0.8333], ["O", 0.5391, 0.3417, 0.7071], ["Be", 0.7626, 0.8975, 0.6714], ["Be", 0.6189, 0.4781, 0.4009], ["O", 0.8581, 0.3364, 0.8132], ["Be", 0.5725, 0.8741, 0.6634], ["O", 0.8629, 0.1008, 0.5632], ["Be", 0.2448, 0.907, 0.8382], ["Be", 0.4215, 0.8468, 0.386], ["Be", 0.835, 0.8764, 0.3345], ["O", 0.652, 0.1398, 0.5739], ["Be", 0.2713, 0.7956, 0.4496], ["Be", 0.5448, 0.8366, 0.4872], ["Be", 0.9165, 0.598, 0.2877], ["Be", 0.3166, 0.5321, 0.5299], ["O", 0.5295, 0.6296, 0.6269], ["Be", 0.6374, 0.6776, 0.4668], ["O", 0.5478, 0.4914, 0.3391], ["Be", 0.2799, 0.1414, 0.8411], ["Be", 0.1809, 0.2836, 0.414], ["O", 0.827, 0.8327, 0.6458], ["O", 0.3893, 0.5893, 0.3771], ["O", 0.3853, 0.953, 0.8314], ["O", 0.5537, 0.3559, 0.2548], ["O", 0.7042, 0.1227, 0.3631], ["O", 0.4762, 0.3167, 0.4998], ["O", 0.1371, 0.6484, 0.4471], ["O", 0.1765, 0.9399, 0.3737], ["Be", 0.1936, 0.9677, 0.4433], ["O", 0.6662, 0.1167, 0.7147], ["Be", 0.6726, 0.9089, 0.7537], ["Be", 0.4732, 0.0965, 0.8359], ["Be", 0.7969, 0.5019, 0.5138], ["Be", 0.2192, 0.7945, 0.7068], ["Be", 0.7882, 0.2386, 0.4002], ["O", 0.2751, 0.7977, 0.375], ["Be", 0.8651, 0.3493, 0.6565], ["Be", 0.718, 0.2933, 0.8268], ["O", 0.6541, 0.6674, 0.533], ["O", 0.8049, 0.7519, 0.4559], ["Be", 0.8526, 0.6905, 0.4144], ["O", 0.4418, 0.0166, 0.3757], ["O", 0.9968, 0.0271, 0.8066], ["O", 0.9492, 0.4885, 0.283], ["Be", 0.0409, 0.093, 0.4467], ["O", 0.2626, 0.5569, 0.5877], ["Be", 0.4373, 0.4238, 0.4752], ["Be", 0.1335, 0.0806, 0.6603], ["Be", 0.7975, 0.7209, 0.5259], ["Be", 0.719, 0.047, 0.5736], ["Be", 0.1573, 0.543, 0.4726], ["O", 0.2868, 0.029, 0.5773], ["O", 0.8157, 0.0043, 0.7277], ["Be", 0.9353, 0.4643, 0.7761], ["O", 0.1648, 0.3621, 0.3677], ["O", 0.7157, 0.3199, 0.6522], ["O", 0.6576, 0.9923, 0.5005], ["O", 0.0438, 0.4256, 0.4966], ["Be", 0.067, 0.3243, 0.3208], ["O", 0.4772, 0.1246, 0.6499], ["O", 0.035, 0.7314, 0.2999], ["Be", 0.4892, 0.3624, 0.3077], ["Be", 0.1511, 0.4485, 0.7858], ["Be", 0.7778, 0.0992, 0.6868], ["Be", 0.2833, 0.4384, 0.698], ["O", 0.1831, 0.666, 0.2498], ["O", 0.8326, 0.6873, 0.7226], ["O", 0.8505, 0.2088, 0.4511], ["O", 0.3722, 0.2417, 0.3347], ["O", 0.5053, 0.6328, 0.8471], ["O", 0.8959, 0.2283, 0.6661], ["Be", 0.6636, 0.4145, 0.6672], ["O", 0.7027, 0.7501, 0.3326], ["O", 0.2765, 0.9112, 0.2816], ["Be", 0.3372, 0.7125, 0.6921], ["O", 0.7118, 0.548, 0.6419], ["Be", 0.5986, 0.5614, 0.652], ["Be", 0.3307, 0.2222, 0.4842], ["O", 0.0739, 0.0125, 0.6077], ["O", 0.1455, 0.4049, 0.6817], ["Be", 0.1391, 0.2476, 0.5312], ["O", 0.4705, 0.4135, 0.8134], ["O", 0.8901, 0.8764, 0.5425], ["Be", 0.5218, 0.6592, 0.6975], ["Be", 0.2292, 0.6888, 0.7982], ["O", 0.1921, 0.997, 0.8384], ["O", 0.0824, 0.2374, 0.4703], ["O", 0.1581, 0.5571, 0.3464], ["O", 0.9609, 0.8897, 0.3493], ["O", 0.9216, 0.2497, 0.3191], ["Be", 0.5824, 0.0661, 0.5119], ["O", 0.5787, 0.9271, 0.7881], ["O", 0.8286, 0.3679, 0.3745], ["O", 0.8556, 0.6321, 0.5414], ["Be", 0.5126, 0.0727, 0.5976], ["O", 0.0622, 0.9719, 0.4566], ["Be", 0.7051, 0.6179, 0.3274], ["Be", 0.3183, 0.9545, 0.536], ["Be", 0.9454, 0.6976, 0.7559], ["O", 0.54, 0.8811, 0.349], ["O", 0.2197, 0.9046, 0.6734], ["O", 0.8864, 0.0124, 0.4672], ["Be", 0.6533, 0.8531, 0.3412], ["O", 0.9756, 0.7603, 0.6238], ["Be", 0.5708, 0.0205, 0.3587], ["O", 0.3213, 0.1159, 0.4394], ["O", 0.0631, 0.7114, 0.7179], ["Be", 0.9627, 0.0497, 0.7463], ["O", 0.4777, 0.3413, 0.606], ["Be", 0.7095, 0.6276, 0.7522], ["O", 0.1195, 0.5564, 0.7764], ["O", 0.1344, 0.1408, 0.3882], ["O", 0.3213, 0.3522, 0.7368], ["O", 0.9054, 0.5692, 0.7956], ["Be", 0.2345, 0.2152, 0.7167], ["O", 0.7902, 0.9758, 0.3311], ["O", 0.5417, 0.1409, 0.4737], ["Be", 0.0787, 0.5839, 0.711], ["Be", 0.5703, 0.6959, 0.5672], ["O", 0.6139, 0.1533, 0.8202], ["O", 0.6857, 0.3683, 0.5387], ["O", 0.6965, 0.9774, 0.636], ["Be", 0.4157, 0.6693, 0.4361], ["O", 0.2724, 0.4702, 0.816], ["Be", 0.9867, 0.4552, 0.5475], ["O", 0.5085, 0.7756, 0.5505], ["Be", 0.1718, 0.6621, 0.3816], ["Be", 0.0526, 0.9379, 0.816], ["Be", 0.4351, 0.0884, 0.4292], ["O", 0.0399, 0.313, 0.7716], ["O", 0.4244, 0.1908, 0.8442], ["Be", 0.7814, 0.4454, 0.4075], ["Be", 0.5535, 0.354, 0.5539], ["Be", 0.0813, 0.9955, 0.3783], ["Be", 0.3804, 0.3802, 0.5854], ["Be", 0.8832, 0.9991, 0.5344], ["Be", 0.0129, 0.3358, 0.7078], ["Be", 0.4501, 0.8381, 0.5837], ["O", 0.8724, 0.507, 0.4624], ["O", 0.0882, 0.1223, 0.7109], ["Be", 0.6154, 0.1888, 0.6801], ["O", 0.3726, 0.6005, 0.698], ["Be", 0.097, 0.5321, 0.2849], ["Be", 0.0798, 0.8024, 0.6675], ["O", 0.3162, 0.787, 0.7476], ["Be", 0.3108, 0.3641, 0.8072], ["Be", 0.9677, 0.6616, 0.5788], ["O", 0.0514, 0.5936, 0.5742], ["Be", 0.1624, 0.7724, 0.2752], ["Be", 0.3093, 0.0334, 0.6446], ["Be", 0.945, 0.8807, 0.6041], ["Be", 0.7353, 0.295, 0.5804], ["Be", 0.5282, 0.3295, 0.8346], ["Be", 0.4799, 0.4136, 0.7405], ["Be", 0.8293, 0.7007, 0.6583], ["Be", 0.8928, 0.3682, 0.321], ["O", 0.2919, 0.5707, 0.4738], ["Be", 0.1702, 0.6079, 0.6069], ["Be", 0.1903, 0.0717, 0.5675], ["Be", 0.9877, 0.2926, 0.4713], ["O", 0.7808, 0.5824, 0.2758], ["Be", 0.9872, 0.6898, 0.8398], ["O", 0.7007, 0.6063, 0.8157], ["O", 0.99, 0.7993, 0.8057], ["O", 0.198, 0.6611, 0.6669], ["Be", 0.2938, 0.2012, 0.3933], ["O", 0.7594, 0.5748, 0.3815], ["Be", 0.5638, 0.5529, 0.8279], ["O", 0.5477, 0.5335, 0.4387], ["O", 0.9758, 0.2034, 0.8604], ["H", 0.3516, 0.93, 0.2614], ["H", 0.3489, 0.1716, 0.31], ["H", 0.2692, 0.6855, 0.2499], ["H", 0.0635, 0.3673, 0.2348], ["H", 0.8526, 0.6873, 0.8983], ["H", 0.919, 0.1487, 0.8886], ["H", 0.1841, 0.7263, 0.8785], ["H", 0.5611, 0.7187, 0.8574]]}, "structure_after_r2scan": {"lattice_angstrom": [[12.271, 0.0, 0.0], [-6.135, 10.627, 0.0], [0.0, 0.0, 23.752]], "sites_fractional": [["Mo", 0.2323, 0.6715, 0.0658], ["Te", 0.8964, 0.3336, 0.9888], ["Te", 0.8972, 0.3345, 0.142], ["Mo", 0.4009, 0.9997, 0.0663], ["Te", 0.0644, 0.6673, 0.9903], ["Te", 0.0612, 0.6676, 0.14], ["Mo", 0.2317, 0.1715, 0.0662], ["Te", 0.8961, 0.8362, 0.9904], ["Te", 0.8983, 0.8347, 0.1438], ["Mo", 0.401, 0.4999, 0.0655], ["Te", 0.0642, 0.1665, 0.9911], ["Te", 0.0647, 0.1691, 0.1427], ["Mo", 0.5614, 0.8321, 0.0667], ["Te", 0.2317, 0.5016, 0.9907], ["Te", 0.2333, 0.5026, 0.1391], ["Mo", 0.555, 0.3263, 0.0671], ["Te", 0.2325, 0.0017, 0.9916], ["Te", 0.2302, 0.0009, 0.1401], ["Mo", 0.7317, 0.6715, 0.0672], ["Te", 0.3967, 0.3335, 0.9887], ["Te", 0.395, 0.3337, 0.1437], ["Mo", 0.8991, 0.0006, 0.0673], ["Te", 0.5662, 0.6689, 0.9907], ["Te", 0.5637, 0.6669, 0.143], ["Mo", 0.7304, 0.1706, 0.0662], ["Te", 0.3986, 0.8345, 0.9893], ["Te", 0.3974, 0.8338, 0.1428], ["Mo", 0.8981, 0.4985, 0.065], ["Te", 0.563, 0.1663, 0.9898], ["Te", 0.5628, 0.1656, 0.1436], ["Mo", 0.0601, 0.8331, 0.0652], ["Te", 0.7243, 0.4965, 0.9932], ["Te", 0.7279, 0.4969, 0.1389], ["Mo", 0.0613, 0.3325, 0.0655], ["Te", 0.7309, 0.0014, 0.9921], ["Te", 0.7302, 0.0017, 0.1416], ["Be", 0.2436, 0.5052, 0.3643], ["Be", 0.9269, 0.2301, 0.5979], ["O", 0.4289, 0.8121, 0.65], ["O", 0.3764, 0.461, 0.529], ["O", 0.5578, 0.5659, 0.7359], ["O", 0.2791, 0.159, 0.665], ["O", 0.2385, 0.2163, 0.5404], ["Be", 0.4123, 0.851, 0.8032], ["O", 0.3157, 0.3201, 0.4349], ["O", 0.9439, 0.4417, 0.7065], ["Be", 0.3639, 0.5604, 0.6284], ["O", 0.4042, 0.8048, 0.4473], ["Be", 0.9111, 0.8912, 0.4807], ["O", 0.6128, 0.801, 0.708], ["O", 0.0707, 0.2833, 0.5816], ["Be", 0.7702, 0.5352, 0.838], ["Be", 0.4355, 0.2528, 0.6558], ["Be", 0.9307, 0.2743, 0.8203], ["O", 0.2526, 0.9004, 0.477], ["O", 0.1445, 0.7506, 0.8459], ["O", 0.1155, 0.4159, 0.2652], ["O", 0.8789, 0.3449, 0.5849], ["O", 0.3379, 0.7122, 0.8354], ["O", 0.6651, 0.3854, 0.8442], ["Be", 0.9934, 0.6346, 0.4454], ["Be", 0.6846, 0.4683, 0.2519], ["Be", 0.3586, 0.6014, 0.834], ["Be", 0.0651, 0.1602, 0.8332], ["Be", 0.5785, 0.2928, 0.4717], ["Be", 0.4842, 0.5512, 0.3784], ["Be", 0.1588, 0.3646, 0.627], ["Be", 0.6089, 0.0687, 0.7757], ["Be", 0.2928, 0.9355, 0.3513], ["Be", 0.8073, 0.116, 0.3319], ["O", 0.6313, 0.3719, 0.4194], ["Be", 0.0324, 0.8157, 0.3572], ["O", 0.4207, 0.9428, 0.5628], ["Be", 0.7902, 0.0665, 0.462], ["O", 0.5568, 0.7406, 0.4516], ["O", 0.9855, 0.7375, 0.4139], ["O", 0.2996, 0.4056, 0.6301], ["O", 0.8772, 0.6301, 0.8891], ["O", 0.2119, 0.2253, 0.8346], ["O", 0.5313, 0.3402, 0.7048], ["Be", 0.7535, 0.8958, 0.6763], ["Be", 0.6161, 0.4835, 0.3989], ["O", 0.8504, 0.3361, 0.816], ["Be", 0.5619, 0.8682, 0.6671], ["O", 0.8463, 0.097, 0.5654], ["Be", 0.2365, 0.906, 0.8384], ["Be", 0.4156, 0.8328, 0.3825], ["Be", 0.8334, 0.8832, 0.3334], ["O", 0.645, 0.1353, 0.5704], ["Be", 0.2696, 0.7988, 0.4469], ["Be", 0.5443, 0.843, 0.485], ["Be", 0.9182, 0.604, 0.2886], ["Be", 0.3092, 0.5376, 0.5283], ["O", 0.5177, 0.6194, 0.6262], ["Be", 0.6276, 0.6729, 0.4689], ["O", 0.5461, 0.4963, 0.3375], ["Be", 0.2721, 0.1397, 0.8431], ["Be", 0.1759, 0.2837, 0.4142], ["O", 0.8196, 0.8345, 0.6497], ["O", 0.3858, 0.5922, 0.3758], ["O", 0.3768, 0.9517, 0.8316], ["O", 0.5637, 0.356, 0.2587], ["O", 0.6974, 0.1269, 0.3599], ["O", 0.4737, 0.3217, 0.4995], ["O", 0.1313, 0.6533, 0.445], ["O", 0.1735, 0.9479, 0.3755], ["Be", 0.1934, 0.9768, 0.4465], ["O", 0.6535, 0.1236, 0.7155], ["Be", 0.6623, 0.9036, 0.7561], ["Be", 0.465, 0.0947, 0.8387], ["Be", 0.7937, 0.5043, 0.5128], ["Be", 0.2128, 0.7948, 0.7052], ["Be", 0.7853, 0.242, 0.3969], ["O", 0.2727, 0.8, 0.3716], ["Be", 0.8556, 0.3491, 0.6579], ["Be", 0.7098, 0.2919, 0.8296], ["O", 0.6402, 0.6522, 0.5359], ["O", 0.7985, 0.7552, 0.4591], ["Be", 0.8452, 0.6935, 0.4177], ["O", 0.4375, 0.0271, 0.3737], ["O", 0.9921, 0.0289, 0.8044], ["O", 0.9498, 0.4944, 0.2822], ["Be", 0.0423, 0.0927, 0.4518], ["O", 0.2713, 0.5802, 0.5845], ["Be", 0.4305, 0.4291, 0.4737], ["Be", 0.124, 0.0907, 0.652], ["Be", 0.7862, 0.7167, 0.5283], ["Be", 0.7124, 0.0524, 0.5853], ["Be", 0.1479, 0.5451, 0.4703], ["O", 0.265, 0.0244, 0.5708], ["O", 0.8058, 0.0052, 0.7306], ["Be", 0.9287, 0.4641, 0.779], ["O", 0.1616, 0.3598, 0.3664], ["O", 0.7093, 0.3237, 0.6504], ["O", 0.6506, 0.9948, 0.4837], ["O", 0.0359, 0.4269, 0.4953], ["Be", 0.0637, 0.327, 0.3194], ["O", 0.472, 0.1355, 0.6422], ["O", 0.0374, 0.7336, 0.3057], ["Be", 0.4928, 0.365, 0.3082], ["Be", 0.1404, 0.4443, 0.7867], ["Be", 0.7647, 0.1, 0.691], ["Be", 0.2765, 0.4383, 0.6994], ["O", 0.1884, 0.6732, 0.2535], ["O", 0.8202, 0.6776, 0.7229], ["O", 0.8495, 0.2089, 0.4468], ["O", 0.3734, 0.2433, 0.3358], ["O", 0.4939, 0.6256, 0.8465], ["O", 0.8832, 0.2268, 0.6672], ["Be", 0.6591, 0.4205, 0.6686], ["O", 0.7021, 0.7568, 0.331], ["O", 0.2713, 0.92, 0.2821], ["Be", 0.3281, 0.7061, 0.6929], ["O", 0.6988, 0.5496, 0.6404], ["Be", 0.5727, 0.5273, 0.6193], ["Be", 0.3292, 0.2285, 0.4857], ["O", 0.0579, 0.0167, 0.6014], ["O", 0.134, 0.3979, 0.6846], ["Be", 0.1344, 0.2543, 0.5321], ["O", 0.4594, 0.4049, 0.8138], ["O", 0.8673, 0.8698, 0.5462], ["Be", 0.5175, 0.6468, 0.6984], ["Be", 0.2194, 0.6864, 0.7987], ["O", 0.1834, 0.9955, 0.8385], ["O", 0.0801, 0.2401, 0.4712], ["O", 0.152, 0.5545, 0.3482], ["O", 0.963, 0.9002, 0.3455], ["O", 0.9181, 0.2544, 0.3187], ["Be", 0.6056, 0.0862, 0.5029], ["O", 0.5673, 0.9271, 0.7861], ["O", 0.8241, 0.3724, 0.3728], ["O", 0.8491, 0.6318, 0.5419], ["Be", 0.5018, 0.0698, 0.5933], ["O", 0.0797, 0.9924, 0.482], ["Be", 0.7064, 0.6248, 0.3256], ["Be", 0.3069, 0.9488, 0.5357], ["Be", 0.9361, 0.6948, 0.7559], ["O", 0.5364, 0.8838, 0.3469], ["O", 0.212, 0.9045, 0.6703], ["O", 0.888, 0.0134, 0.4689], ["Be", 0.6519, 0.8593, 0.339], ["O", 0.9673, 0.7626, 0.6236], ["Be", 0.5629, 0.0234, 0.3578], ["O", 0.3214, 0.1225, 0.4415], ["O", 0.055, 0.7114, 0.7173], ["Be", 0.9568, 0.0534, 0.7451], ["O", 0.4815, 0.3713, 0.6036], ["Be", 0.7016, 0.6261, 0.7561], ["O", 0.1088, 0.5528, 0.7774], ["O", 0.1287, 0.1359, 0.392], ["O", 0.3133, 0.3483, 0.7352], ["O", 0.8978, 0.5686, 0.7967], ["Be", 0.2267, 0.2129, 0.7135], ["O", 0.7886, 0.9823, 0.3313], ["O", 0.5431, 0.1491, 0.4721], ["Be", 0.0695, 0.5829, 0.7114], ["Be", 0.5658, 0.6995, 0.5689], ["O", 0.6056, 0.152, 0.8225], ["O", 0.6823, 0.3713, 0.538], ["O", 0.6849, 0.9799, 0.6423], ["Be", 0.4087, 0.6677, 0.4364], ["O", 0.2635, 0.4667, 0.8143], ["Be", 0.9817, 0.4551, 0.5481], ["O", 0.523, 0.7948, 0.5521], ["Be", 0.1656, 0.6647, 0.3794], ["Be", 0.0455, 0.9378, 0.8151], ["Be", 0.4331, 0.0924, 0.4291], ["O", 0.0268, 0.3082, 0.7735], ["O", 0.4161, 0.1877, 0.8487], ["Be", 0.7777, 0.4499, 0.4061], ["Be", 0.5524, 0.3618, 0.5522], ["Be", 0.0892, 0.0101, 0.3632], ["Be", 0.35, 0.3618, 0.5776], ["Be", 0.8688, 0.9975, 0.5371], ["Be", 0.0002, 0.3334, 0.7102], ["Be", 0.4407, 0.8334, 0.5853], ["O", 0.8683, 0.5137, 0.4604], ["O", 0.0797, 0.1231, 0.7065], ["Be", 0.6032, 0.1947, 0.6794], ["O", 0.364, 0.5932, 0.6974], ["Be", 0.098, 0.5361, 0.285], ["Be", 0.0707, 0.8026, 0.6674], ["O", 0.3056, 0.7843, 0.7476], ["Be", 0.3036, 0.3605, 0.8074], ["Be", 0.9603, 0.6619, 0.5803], ["O", 0.0437, 0.5925, 0.575], ["Be", 0.1642, 0.7777, 0.2779], ["Be", 0.2892, 0.0322, 0.6373], ["Be", 0.9331, 0.8803, 0.606], ["Be", 0.729, 0.297, 0.5802], ["Be", 0.5193, 0.3278, 0.8391], ["Be", 0.4724, 0.411, 0.7417], ["Be", 0.8101, 0.6964, 0.66], ["Be", 0.8905, 0.3739, 0.3195], ["O", 0.2809, 0.5687, 0.4708], ["Be", 0.1683, 0.6119, 0.6063], ["Be", 0.1583, 0.0538, 0.5511], ["Be", 0.984, 0.2943, 0.4694], ["O", 0.7838, 0.5901, 0.2762], ["Be", 0.9813, 0.6919, 0.84], ["O", 0.6952, 0.605, 0.8196], ["O", 0.9813, 0.799, 0.8045], ["O", 0.1883, 0.6559, 0.6677], ["Be", 0.2968, 0.206, 0.3946], ["O", 0.7577, 0.5824, 0.3813], ["Be", 0.5526, 0.552, 0.8172], ["O", 0.543, 0.5349, 0.4373], ["O", 0.9667, 0.199, 0.8626], ["H", 0.3456, 0.9448, 0.2599], ["H", 0.369, 0.1721, 0.3163], ["H", 0.2748, 0.6932, 0.2518], ["H", 0.0617, 0.3739, 0.2336], ["H", 0.8503, 0.6886, 0.9001], ["H", 0.9122, 0.1458, 0.892], ["H", 0.1704, 0.7253, 0.8797], ["H", 0.5527, 0.7066, 0.8616]]}, "definitions": "The barrier for holes is the channel's valence edge less the insulator's, and that for electrons is the insulator's conduction edge less the channel's. By our own rule, the glass's valence edge passes over one filled level for every 20 anions, which in oxides usually puts it 0.2 to 0.7 eV under the highest, and with nitrogen can put it further. Its conduction edge passes over up to as many empty levels that are spread over fewer than ten atoms.", "run_times": ["r²SCAN and HSE06 on the channel in our DFT code, 2 runs (3 to 12 atoms): 17 to 235 s each on 16 vCPUs (AMD EPYC, Intel Xeon).", "melt, quench and vibrations of the glass with PET-MAD, 6 runs (152 atoms): 3,662 to 5,825 s each on 4 vCPUs (AMD EPYC).", "r²SCAN relaxation of the glass in our DFT code, 6 runs (152 atoms): 61 to 230 s each on 16 vCPUs (AMD EPYC, Intel Xeon).", "levels of the glass in our DFT code, once with HSE06 and twice with dielectric-dependent PBE0, 6 runs (152 atoms): 126 to 235 s each on 16 vCPUs (AMD EPYC, Intel Xeon).", "melt and quench of the film with PET-MAD, 16 runs (220 atoms): 1,526 to 5,645 s each on 4 vCPUs (AMD EPYC, Intel Xeon).", "relaxation of the sheet on the film with PET-MAD and D3, 16 runs (256 atoms): 835 to 1,435 s each on 4 vCPUs (AMD EPYC).", "r²SCAN+rVV10 relaxation of the stack in our DFT code, 16 runs (256 atoms): 81 to 168 s each on 16 vCPUs (AMD EPYC)."]}